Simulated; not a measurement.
{"formula": "NaH3Se2O6", "space_group": "P2_1/c", "property": "relaxed structure and ground state", "method": {"name": "revPBE", "program": "dft", "in_general": "The crystal is relaxed with density functional theory in a plane-wave PAW code, using revPBE, a GGA functional, with spin. DFT starts from a learned potential's guess (PET-MAD or PET-OMat) where that lies near the starting structure, and from the starting structure too where the guess goes far. A few collinear magnetic orders are tried wherever a moment survives, and the relaxation keeps the starting symmetry unless such an order lowers it. All this is at 0 K, for perfectly ordered crystals, without zero-point energy, spin–orbit coupling, a Hubbard U or long-range dispersion forces.", "caveats": ["In the real crystal, each H lies in one of two places at random. Here a third of them lie midway between those places, and the rest in one of them."]}, "structure": {"cell": {"a": 6.068, "b": 5.646, "c": 11.899, "beta": 116.61}, "sites": [["Na", "2a", 0, 0, 0], ["H", "2b", 0.5, 0, 0], ["H", "4e", 0.2867, 0.0551, 0.6521], ["Se", "4e", 0.334, 0.6758, 0.83], ["O", "4e", 0.1975, 0.7053, 0.1858], ["O", "4e", 0.3173, 0.6092, 0.4297], ["O", "4e", 0.3371, 0.2092, 0.6265]], "relaxed_in": "revPBE", "starting_structure": "a calculated one from the Materials Cloud three-dimensional crystals database, as copied in the data set Massive Atomic Diversity", "before_relaxation": {"space_group": "P2_1/c", "cell": {"a": 5.742, "b": 4.739, "c": 11.572, "beta": 118.09}, "sites": [["Na", "2a", 0, 0, 0], ["H", "2b", 0.5, 0, 0], ["H", "4e", 0.2693, 0.029, 0.672], ["Se", "4e", 0.331, 0.6072, 0.8315], ["O", "4e", 0.1386, 0.7033, 0.1956], ["O", "4e", 0.3416, 0.6914, 0.4582], ["O", "4e", 0.3522, 0.2077, 0.6484]]}}, "values": {"volume_Å3_per_atom": 15.19, "density_g_per_cm3": 2.55, "formation_energy_eV_per_atom": -0.921, "band_gap_eV": 4.47, "least_direct_gap_eV": 4.55, "magnetic_order": "none"}, "notes_on_the_results": {"notes": ["Relaxed NaH₃Se₂O₆: space group P2_1/c, 24 atoms in the primitive cell, 15.19 Å³ per atom, 2.55 g/cm³", "Neighbours: Na has 6 O (2 at 2.50, 2 at 2.53 and 2 at 2.59 Å) [NaO₆ octahedron, angles 80 to 100°]. H1 has 2 O at 1.22 Å (180° apart). H2 has 1 O at 1.01 Å, and faces 1 O at 1.68 Å (O–H···O 177°). Se has 3 O (1 at 1.67, 1 at 1.73 and 1 at 1.83 Å) [SeO₃ trigonal pyramid]. O1 has 1 Se at 1.67 Å and 1 Na at 2.59 Å. O2 has 1 H at 1.22 Å, 1 Se at 1.73 Å and 1 Na at 2.50 Å. O3 has 1 H at 1.01 Å, 1 Se at 1.83 Å and 1 Na at 2.53 Å.", "DFT ends in this structure from a learned potential's guess, which lay near the starting structure.", "Formation energy: −0.921 eV per atom, from bcc Na (space group Im-3m), H₂ molecules, trigonal Se (space group P3_121) and O₂ molecules.", "Magnetism: no moments survive from a start with parallel spins.", "Band gap (revPBE): 4.47 eV, indirect, from Γ to a point near k = (0.5, 0.3, 0). The least direct gap is 4.55 eV, at a point near k = (0.5, 0.3, 0). Here k is in the reciprocal axes of the conventional cell."]}, "run_times": {"this_calculation": ["The learned potential PET-MAD, first guess at the structure, which DFT may not use (24 atoms): 14 s on 4 vCPUs (AMD EPYC).", "revPBE single point (24 atoms, 36 k-points, spin-polarised): 14 s on 4 vCPUs (AMD EPYC).", "revPBE single point (24 atoms, 120 k-points): 7 s on 16 vCPUs (AMD EPYC).", "revPBE relaxation, 2 runs (24 atoms, 36 k-points): 4 s (2 steps) and 9 s (14 steps) on 16 vCPUs (AMD EPYC).", "revPBE single point with band energies (24 atoms, 36 k-points, bands at 86 k-points): 9 s on 16 vCPUs (AMD EPYC).", "revPBE single point with band energies (24 atoms, 36 k-points, bands at 16 k-points): 10 s on 4 vCPUs (AMD EPYC).", "Together these used 10 vCPU-minutes."]}}